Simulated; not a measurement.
{"formula": "LaIrPdSn2", "space_group": "P2_1/m", "property": "plasma frequency and Fermi velocity", "method": {"name": "r²SCAN", "program": "The DFT code and BoltzTraP2 26.3.1", "known_error": "In our tests on 28 metals, its plasma frequencies missed the measured ones by 13% in the median and were mostly too high, most of all in the magnets Fe and FeSn, at 1.7 and 2.6 times the measured."}, "notes": ["BoltzTraP2 interpolated the bands from 686 irreducible k-points. The sums over the Fermi surface are at 300 K, without spin–orbit coupling. The plasma frequency is Drude's, unscreened. All electrons are taken to have one mean free path λ, which isn't calculated. Correlations that make electrons heavier are left out."], "structure": {"cell": {"a": 4.671, "b": 4.641, "c": 10.362, "beta": 92.09}, "sites": [["La", "2e", 0.2386, 0.25, 0.2525], ["Ir", "2e", 0.2645, 0.25, 0.6277], ["Pd", "2e", 0.7957, 0.25, 0.0017], ["Sn", "2e", 0.2832, 0.25, 0.8767], ["Sn", "2e", 0.7539, 0.25, 0.5007]], "relaxed_in": "r²SCAN", "starting_structure": "a calculated one from the Open Quantum Materials Database"}, "values": {"plasma_frequency_eV": 4.17, "rms_fermi_velocity_1e5_m_per_s": 5.22, "resistivity_times_mean_free_path_1e-16_ohm_m2": 15.4, "lowest_plasma_frequency_eV": 2.8, "highest_plasma_frequency_eV": 4.77, "resistivity_times_mean_free_path_along_best_axis_1e-16_ohm_m2": 11.9, "resistivity_times_mean_free_path_along_worst_axis_1e-16_ohm_m2": 33.1}, "ground_state": {"method": "r²SCAN", "program": "dft", "energy_above_hull_meV_per_atom": 0, "magnetic_order": "none"}, "notes_on_the_results": {"notes": ["The plasma frequency is 4.77 eV along b, 4.65 at 2° from a and 2.80 at 2° from the normal to the ab plane, with a root mean square of 4.17. On their own k-mesh, these sums have 0.55 states per eV and atom at the Fermi level.", "The resistivity times λ is 11.9 × 10⁻¹⁶ Ω m² along b, 12.4 at 2° from a and 33.1 at 2° from the normal to the ab plane, with a harmonic mean of 15.4."]}, "run_times": {"this_property": ["r²SCAN single point with band energies, 5 runs (10 atoms, 196 k-points): from 13 s (bands at 105 k-points) to 25 s (bands at 686 k-points) on 16 vCPUs (AMD EPYC), summing to 96 s.", "BoltzTraP2, band interpolation and Boltzmann transport, 3 runs (10 atoms, 8 bands): from 3 s (105 irreducible k-points) to 5 s (686 irreducible k-points) on 4 vCPUs, summing to 12 s.", "Together these used 26 vCPU-minutes."]}}